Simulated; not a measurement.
{"formula": "Ba4Ga4SnSe12", "space_group": "P-42_1c", "property": "relaxed structure and ground state", "method": {"name": "vdW-DF-cx", "program": "VASP 6.6.1", "in_general": "The crystal is relaxed with density functional theory in VASP, a plane-wave PAW code, using vdW-DF-cx, a nonlocal van der Waals functional, with spin. DFT starts from a learned potential's guess (PET-MAD or PET-OMat) where that lies near the starting structure, and from the starting structure too where the guess goes far. A few collinear magnetic orders are tried wherever a moment survives, and the relaxation keeps the starting symmetry unless such an order lowers it. All this is at 0 K, for perfectly ordered crystals, without zero-point energy, spin–orbit coupling or a Hubbard U. VASP gives the energies, forces and stresses, and our own optimiser moves the atoms and the cell, with the stress corrected for the finite cutoff."}, "values": {"volume_Å3_per_atom": 28.46, "density_g_per_cm3": 5.26, "formation_energy_eV_per_atom": -1.196, "band_gap_eV": 1.34, "least_direct_gap_eV": 1.34, "magnetic_order": "none"}, "structure": {"cell": {"a": 13.629, "c": 6.434}, "sites": [["Ba", "8e", 0.0193, 0.3068, 0.4513], ["Ga", "8e", 0.1433, 0.7562, 0.9452], ["Sn", "2a", 0, 0, 0], ["Se", "8e", 0.0127, 0.6407, 0.9542], ["Se", "8e", 0.0915, 0.8948, 0.7321], ["Se", "8e", 0.1948, 0.7968, 0.2959]], "relaxed_in": "vdW-DF-cx", "starting_structure": "a measured one from the Crystallography Open Database", "before_relaxation": {"space_group": "P-42_1c", "cell": {"a": 13.607, "c": 6.509}, "sites": [["Ba", "8e", 0.0213, 0.3015, 0.4539], ["Ga", "8e", 0.1412, 0.7594, 0.9468], ["Sn", "2a", 0, 0, 0], ["Se", "8e", 0.0125, 0.6402, 0.9571], ["Se", "8e", 0.0877, 0.899, 0.7508], ["Se", "8e", 0.1962, 0.793, 0.2931]]}}, "measured": ["Measured at 153 K: a = 13.607 Å and c = 6.509 Å (Yin et al., Dalton Transactions, 2014; COD 7033349). The relaxed volume is 0.8% smaller. In the measured cell, the relaxed fractional coordinates put every atom within 0.15 Å of its measured place. One Sn atom's 4 nearest Se in the measured crystal lie at a mean of 2.44 Å, and in the relaxed one the same atoms lie at a mean of 2.57 Å. Either the calculation or the measurement may be at fault, since published coordinates are often much less sure than the cell."], "notes_on_the_results": {"notes": ["Relaxed Ba₄Ga₄SnSe₁₂: space group P-42_1c, 42 atoms in the primitive cell, 28.46 Å³ per atom, 5.26 g/cm³", "Neighbours: Ba has 9 Se (8 at 3.26 to 3.62 and 1 at 4.21 Å) and 3 Ga (1 at 3.82, 1 at 3.97 and 1 at 4.03 Å) [1 more Se at 4.84 Å]. Ga has 4 Se at 2.38 to 2.45 Å [GaSe₄ tetrahedron, angles 101 to 115°]. Sn has 4 Se at 2.57 Å [SnSe₄ tetrahedron, angles 96 to 117°]. Se1 has 1 Ga at 2.38 Å and 4 Ba at 3.26 to 3.34 Å. Se2 has 1 Ga at 2.44 Å, 1 Sn at 2.57 Å (Ga–Se–Sn 101°) and 2 Ba at 3.37 and 3.62 Å. Se3 has 2 Ga at 2.43 and 2.45 Å (106° apart) and 3 Ba (1 at 3.36, 1 at 3.39 and 1 at 4.21 Å). The shortest Ga–Sn distance is 3.87 Å and Ga–Ga 3.88 Å.", "Formation energy: −1.196 eV per atom, from bcc Ba (space group Im-3m), α-Ga (space group Cmce), white Sn (space group I4_1/amd; vdW-DF-cx puts this form 56 meV per atom lower than grey Sn) and trigonal Se (space group P3_121).", "Magnetism: no moments survive from a start with parallel spins.", "Band gap (vdW-DF-cx): 1.34 eV, direct, at Γ."]}, "run_times": {"this_calculation": ["The learned potential PET-MAD, first guess at the structure, which DFT may not use (42 atoms): 18 s on 4 vCPUs (AMD EPYC).", "VASP, vdW-DF-cx single point, 2 runs (42 atoms): 7.8 min (24 k-points) and 8.1 min (4 k-points, spin-polarised, light settings) on 32 vCPUs (AMD EPYC).", "The learned potential PET-OMat, finite-difference Hessian to precondition DFT's relaxation (42 atoms): 10 s on 4 vCPUs (Intel Xeon).", "VASP, vdW-DF-cx relaxation (42 atoms, 4 k-points, 4 steps): 11 min on 32 vCPUs (AMD EPYC).", "VASP, vdW-DF-cx single point with band energies (42 atoms, 8 k-points, bands at 60 k-points): 36 min on 32 vCPUs (AMD EPYC).", "Together these used 33 vCPU-hours."]}}